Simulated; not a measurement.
{"step": "SiH2SiH2* → 2 SiH2*", "face": "PtSi(011)", "about": "Part of a network of reactions for the thermal atomic layer deposition of PtSi on itself. The slab was cut from the crystal at rev-vdW-DF2's lattice (a = 5.657, b = 3.626, c = 5.967 Å), and is 8.2 Å thick, with its lowest 50% of atoms held and Si outermost. In rev-vdW-DF2 it had the lowest surface energy of 37 endings of 9 low-index faces that aren't polar, each in its smallest cell, at chemical potentials midway between those of the film's equilibria with its two neighbouring solids. In rev-vdW-DF2's tests of this slab with Cl, CO and an adatom, a finer k-mesh than the energies' moved an energy of adsorption by up to 0.02 eV (1.4%), and more held layers by 0.11 eV (9.7%), where the percentages are of those energies' mean size.", "method": "Plane-wave PAW DFT in our DFT code. rev-vdW-DF2 made the structures and vibrations, from starts that learned potentials proposed, and r²SCAN+rVV10, optB88-vdW and RPBE are single points on those structures. optB88-vdW is close kin to rev-vdW-DF2, so their agreement shows little, and RPBE has no dispersion, so it binds large fragments too weakly. A star marks what is adsorbed. Each fragment is alone in its cell on a clean face, where a film that grows is crowded and rough. Energies are electronic, with no zero-point energy unless they say so. The slab is Pt48Si48, with its lowest 48 atoms held, in a cell of 1.58 nm² by 25 Å, with a dipole correction. Its k-mesh is 2×2 shifted for structures and 2×2 shifted for energies, which are extrapolated from a Gaussian smearing of 0.2 eV. Each energy had a search for lower electronic states. rev-vdW-DF2's also tested for a magnet, and the other methods have spin only where it found one. Wavenumbers are with the slab held still, so by the reduced mass the stretch of a bond to one of its atoms is too low, by up to about half where that atom is much the lighter. Reactants and products are each at their lowest found, and apart, from runs that aren't among those timed here. Atoms count as bonded within 1.22 times the sum of their covalent radii plus 0.1 Å, and hollows of different stacking aren't told apart.", "search": "The learned potential PET-MAD began 18 scans and 40 guesses with the bonds half made, and refined the lowest, which it also tried at 24 other places. Another learned potential climbed from 32 copies of the lowest tops. DFT tried 1 of the lowest paths, and a lower one may exist. Moves between sites and conformers are taken to be faster than the step. One calculator jumped between all these structures, which is the likely cause of any warning on its trajectory's energy.", "known_errors": ["Against 15 barriers of small molecules on Ru, Rh, Ir and NiAl, derived from measurements (three are those of functionals that match molecular beams, one of them RPBE), the mean absolute error was 0.41 eV (46% of the mean size) in rev-vdW-DF2, 0.50 (55%) in r²SCAN+rVV10, 0.35 (39%) in optB88-vdW and 0.16 (18%) in RPBE. On average rev-vdW-DF2 put the 7 from the gas 0.56 eV (77%) too low, the 5 splittings on the surface 0.29 eV (31%) too low and the 3 recombinations 0.28 eV (22%) too high. In rev-vdW-DF2, 29 differences between them of over 0.2 eV (0.87 on average) were 58% off, and 86% had the right sign. So rev-vdW-DF2 missed our pass mark (0.2 eV and 25%, with differences under 50% off and 85% right in sign). RPBE met it. Trends between faces are barely tested. No measured case had a halogen, a precursor or a large ligand, or was on Mo or a silicide.", "A random 162 steps were searched again on PET-MAD alone, about three times as hard and from another seed. In rev-vdW-DF2 its top was over 0.1 eV lower (about 14% of a typical barrier) in 24, and that much higher in 11. Only 10 of the lower ones were converged saddles that lead to the products, and those were at most 0.5 eV lower.", "As a test of the program alone, VASP made r²SCAN+rVV10 single points on the same structures for 1099 steps of smaller fragments without spin. Its barriers differed from our DFT code's by a mean 0.004 eV (0.6% of their mean size), and by at most 0.03."], "outcome": "The top is a saddle that was converged on DFT's forces, with a negative curvature along its mode. DFT relaxations from its two sides gave the structures before and after it. Those could stop at 0.05 eV/Å, so either may be a shelf and no true minimum. The Si–Si distance is already 2.98 Å in the minimum before this saddle, which is past what counts as a bond. DFT also followed that first stretch, and its top lies 0.18 eV lower in rev-vdW-DF2.", "top_above_the_reactants_eV": {"rev-vdW-DF2": 1.03, "r²SCAN+rVV10": 1.03, "optB88-vdW": 1.15, "RPBE": 1.33, "range": "0.30 eV, 26% of their mean size (0.12 eV without RPBE)"}, "reaction_energy_eV": {"rev-vdW-DF2": 0.44, "r²SCAN+rVV10": 0.48, "optB88-vdW": 0.51, "RPBE": 0.8, "range": "0.36 eV, 65% of their mean size (0.07 eV without RPBE)", "signs": "agree"}, "rates": {"about": "By transition-state theory, at kT/h over the highest in free energy of the top and the two sides, with no tunnelling, diffusion or count of equivalent paths. Where two fragments meet, a constant is per site, and is to be multiplied by both coverages. The adsorbate's atoms vibrate harmonically on a rigid slab, with imaginary modes and those under 50 cm⁻¹ raised to that, which understates the entropy of what is loosely bound.", "°C": [200, 300, 400], "forward": {"rev-vdW-DF2_zero_point_change_to_the_top_eV": -0.02, "rev-vdW-DF2_prefactor_over_the_top_at_300_°C_per_s": "1.5e+12", "log10_rate_constant_per_s": {"rev-vdW-DF2": [1.4, 3.3, 4.6], "r²SCAN+rVV10": [1.3, 3.3, 4.6], "optB88-vdW": [0.2, 2.3, 3.8], "RPBE": [-1.8, 0.7, 2.4], "range": [3.2, 2.6, 2.2], "range_without_RPBE": [1.2, 1.0, 0.8]}}, "backward": {"rev-vdW-DF2_zero_point_change_to_the_top_eV": -0.01, "rev-vdW-DF2_prefactor_over_the_top_at_300_°C_per_s": "3.9e+12", "log10_rate_constant_per_s": {"rev-vdW-DF2": [6.4, 7.5, 8.3], "r²SCAN+rVV10": [6.8, 7.9, 8.6], "optB88-vdW": [6.0, 7.2, 8.0], "RPBE": [7.1, 8.1, 8.8], "range": [1.1, 0.9, 0.8], "range_without_RPBE": [0.8, 0.7, 0.6]}}}, "in_rev-vdW-DF2": {"apart": {"SiH2SiH2*": "Si to 1 Si (×2)", "SiH2*": "Si to 1 Pt and 1 Si"}, "along_the_path": {"before": {"eV_against_the_top_on_the_structures_mesh": -0.22, "parting_Si1–Si4_Å": 2.98, "bonded": "Si to 1 Pt and 1 Si (×2)"}, "top": {"eV_against_the_top_on_the_structures_mesh": 0.0, "parting_Si1–Si4_Å": 3.57, "bonded": "Si to 1 Pt and 1 Si; Si to 1 Pt and 2 Si"}, "after": {"eV_against_the_top_on_the_structures_mesh": -0.38, "parting_Si1–Si4_Å": 4.31, "bonded": "Si to 1 Pt and 1 Si; Si to 2 Si"}}, "at_the_top": {"bonds_to_the_slab_Å": {"Si1–Si(s)": [2.27], "Si1–Pt(s)": [2.47], "Si4–Si(s)": [2.3, 2.76], "Si4–Pt(s)": [2.66]}, "own_bonds_Å": {"Si1–H2": 1.49, "Si1–H3": 1.49, "Si4–H5": 1.5, "Si4–H6": 1.49}, "bader_charge_e": 0.71, "bader_charges_e": {"Si1": 1.74, "H2": -0.65, "H3": -0.63, "Si4": 1.48, "H5": -0.63, "H6": -0.61}, "work_function_eV": {"clean": 5.07, "with_it": 4.82}, "d_band_centre_of_the_bonded_atoms_when_clean_eV": -3.4, "largest_move_of_a_slab_atom_Å": 0.23, "wavenumbers_cm-1": "99i 97 164 212 305 350 385 446 460 504 525 643 865 883 2098 2128 2135 2181", "structure_Å": "Si1 0.00 0.00 1.29; H2 0.57 -1.28 1.77; H3 -0.05 1.03 2.37; Si4 3.40 -1.03 1.58; H5 2.54 -0.37 2.61; H6 4.43 -1.87 2.26; Pt(s) 0.42 0.86 -0.99; Si(s) -1.84 -0.34 0.00; Pt(s) 2.47 -1.20 -0.90; Si(s) 4.50 0.12 -0.08; Si(s) 3.26 -3.31 0.03"}}, "run_times": ["a search for a fragment's poses with the learned potential PET-MAD (102 atoms): 280 s on 16 vCPUs (Intel Xeon).", "a search for a step's saddles with the learned potential PET-MAD (102 atoms): 1,137 s on 16 vCPUs (AMD EPYC).", "rev-vdW-DF2 search for a saddle and its ends in our DFT code, with the learned potential PET-MAD choosing the steps, 2 runs (102 atoms): 426 to 1,561 s each on 16 vCPUs (AMD EPYC).", "rev-vdW-DF2 relaxation of a slab in our DFT code (96 atoms): 43 s on 16 vCPUs (AMD EPYC).", "rev-vdW-DF2 single point on a slab in our DFT code, with a search for lower electronic states, 3 runs (96 to 102 atoms): 25 to 295 s each on 16 vCPUs (AMD EPYC).", "r²SCAN+rVV10 single point on a slab in our DFT code, with a search for lower electronic states, 2 runs (96 to 102 atoms): 137 to 268 s each on 16 vCPUs (AMD EPYC, Intel Xeon).", "optB88-vdW single point on a slab in our DFT code, with a search for lower electronic states, 2 runs (96 to 102 atoms): 42 to 45 s each on 16 vCPUs (AMD EPYC).", "RPBE single point on a slab in our DFT code, with a search for lower electronic states, 2 runs (96 to 102 atoms): 25 to 59 s each on 16 vCPUs (AMD EPYC).", "searches for saddles and their ends with a learned potential, and not DFT (102 atoms): 14 s on one shared H100.", "rev-vdW-DF2 force constants of an adsorbate by finite differences in our DFT code (102 atoms): 579 s on 16 vCPUs (AMD EPYC)."]}